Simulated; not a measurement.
{"property": "core-level binding energies and their shifts (XPS)", "surface": "fluorinated monoclinic HfO₂(001), with 7.6 bridging F per nm²", "species": "HfCp(NMe2)3 ((cyclopentadienyl)tris(dimethylamido)hafnium), adsorbed whole. 2 of its N are each bonded to 1 Hf of the surface; its Hf is bonded to 1 F and 1 O of the surface.", "structure_from": "r²SCAN+rVV10 in our DFT code relaxed it, after a search with a learned potential. It's the lowest structure found in which the adsorbate stays whole, and its reactions, which may lead lower, weren't searched for. In that functional it lies at -2.31 eV from the clean slab and the free adsorbate.", "series": ["Core levels after adsorption of compounds of Hf on fluorinated monoclinic HfO₂(001), with 7.6 bridging F per nm², changing the ligands", "Core levels after adsorption of HfCp(NMe2)3 on monoclinic HfO₂(001), changing how the surface is ended"], "slab": "The slab was cut from the bulk crystal, with 4 trilayers, of which the lowest is held. Water was split on it, at places that were sought with the learned potential PET-MAD and ranked in r²SCAN+rVV10, and each OH was then replaced by F. Its back has the same ending, which is held too. Here its cell has 16 F, 56 O, 33 Hf, 11 C, 23 H and 3 N in all, on 1.06 nm², which makes 0.95 of the added species per nm². A form in which half of the F have changed places with O is lower by about 0.01 eV for each F. The clean face is metastable, as a rearranged form of a slab of 104 atoms lies about 0.2 eV lower in r²SCAN+rVV10.", "definition": "A binding energy is the energy that takes one electron out of that atom's core shell, with the other electrons relaxed and the nuclei held, as in the main line of an X-ray photoelectron spectrum (XPS). It counts from the clean face's vacuum level, with the substrate's own lines held where they are on the clean face, as spectra are aligned in practice. A measured spectrum counts from the sample's Fermi level, and so lies several eV lower, so it's the distances between the lines here, the substrate's included, that compare with one. A shift is this line less the other, so that a positive one is a higher binding energy. Its initial-state part is the change in the depth of the shell's Kohn–Sham level without a hole, and its final-state part is the rest, which is negative where the hole is better screened. Satellites, multiplets and vibrations are left out.", "method": "Plane-wave PAW DFT in VASP 6.6.1, in r²SCAN, HSE06 and PBEsol, all on that one structure, with a cutoff of 450 eV, real-space projectors, Gaussian smearing of 0.05 eV, the Γ point, and the Coulomb kernel cut off across the vacuum. The PAW files are F, O, Hf_sv_GW, C, H and N_GW. Each energy is the difference of two self-consistent total energies, with and without the hole (ΔSCF). The hole is spherical and has no spin, and the rest of the core is frozen. The runs have no spin. The electron leaves the slab. Our own classical correction turns the thin slab, with a hole in every cell, into a thick solid with one hole. It treats the hole as a charge in a layered dielectric (after Komsa and Pasquarello, Phys. Rev. Lett. 110, 095505, 2013), whose permittivity is the slab's own answer to a field in r²SCAN. With a hole the bands' fillings are held, with few or no empty bands, so VASP's warnings of too few bands and of their order are expected. The energy is minimised until a step gains under 3 meV, or for at most 16 steps (twice, if those still gain over 30), in PBEsol from the ground state's orbitals, and then in each other functional from the last one's. That aims at the state which grows out of the ground state, though where the hole pulls an empty level down, electrons can drift into it. Charges are Bader's, from critic2, and count the hole's own. They're only a rough guide to a shift, since a hole makes its atom's basin swell, and the border between two atoms of one element moves easily. So a species' gain of Bader electrons overstates what the hole draws from the slab, most of all where its atom is bonded to the surface. A bond here is a distance within about 0.4 Å of the sum of two covalent radii.", "scale": "The calculation gives only differences, so each functional is made to match one measured line of each element, which no shift depends on: Hf 4f7/2 at 14.2 eV from the Fermi level in hafnium (as given by the X-Ray Data Booklet), with HSE06 made to match r²SCAN on HfCl4 gas instead; N 1s at 405.52 eV in NH3 gas (as given by Jana and Herbert, 2023); C 1s at 290.84 eV in CH4 gas (as given by Wang and Chong, 2025); O 1s at 539.9 eV in H2O gas (as given by Ozaki et al., 2016); F 1s at 694.31 eV in HF gas (as given by Beach, 1985). ", "known_errors": "Our lab check was on OH, water and small molecules on oxides, half of them on TiO₂. r²SCAN missed 14 measured shifts between two lines of one element in one sample by 0.30 eV on average, or 11% of their mean size (HSE06 by 0.31 eV and PBEsol by 0.29 eV), and by 1.1 at most, and had the right sign in 14 of the 14 of 0.2 eV or more. It missed 4 distances between lines of unlike elements by 0.34 eV on average, or 0.16% (HSE06 by 0.26 eV and PBEsol by 0.53 eV), and by 0.5 at most. That met our own marks. It had no case like this one, with such a species on this sort of substrate, so these values' errors may be larger. A transition metal's own line in a compound is less sure: r²SCAN missed 6 measured shifts of Ti, Cr, Fe and Co between gases by 0.45 eV on average, or 18% (HSE06 by 0.30 eV). The scale of Hf is set in a metallic crystal, and carries over to other materials less well. On such scales r²SCAN's binding energies of gases were off from measurements by -0.1 to +0.1 eV for Sn, -1.2 to -0.3 eV for Ti, -1.1 to -0.3 eV for Cr, +0.3 to +0.4 eV for Fe and +0.2 to +0.9 eV for Co (at most 0.3%), and no other element was tested. A distance between such a line and another element's has that error too, and shifts between like compounds should be surer. On the molecules by which we chose the PAW files, r²SCAN's shifts differed on average from those of all-electron PySCF, whose whole core relaxes, by 0.04 eV for Hf (2%; 3 molecules; 0.25 eV in the final-state part alone), 0.04 eV for N (1%; 8 molecules; 0.02 eV in the final-state part alone), 0.05 eV for C (1%; 10 molecules; 0.03 eV in the final-state part alone), 0.03 eV for O (2%; 8 molecules; 0.05 eV in the final-state part alone) and 0.03 eV for F (3%; 8 molecules; 0.01 eV in the final-state part alone). In tests on a few insulators and semiconductors, a line moved by 0.03 eV on average and 0.16 at most with the holes twice as far apart, at the same coverage (21 holes, in PBEsol); by 0.03 eV on average and 0.10 at most with a thicker slab (9 holes, in PBEsol); by 0.01 eV on average and 0.08 at most with a finer k-mesh (15 holes, in PBEsol); by 0.03 eV on average and 0.13 at most with a cutoff of 600 eV and exact projectors (9 holes, in r²SCAN). Between our thin slabs of one compound, the distance of the substrate's own lines from each other varies by up to about 0.4 eV (0.7 in SrTiO₃). No shift of a surface species from a free molecule was checked against measurements, and such a one also has the error of the face's vacuum level. The lines are for this coverage, and include the field of the species in the other cells. In three PBEsol tests outside metals, a quarter of the coverage moved a line by 0.14 to 0.37 eV, or 14 to 27% of the species' change to the vacuum level. A line also depends on its structure: bonds 0.02 Å shorter moved one molecule's Hf 4f by 0.22 eV.", "substrate": {"about": "Its own lines are of a hole on one atom near the clean slab's middle, which is only 5 Å under its outermost atoms, moved by their initial-state shifts to the mean of that element's atoms there.", "binding_energy_eV": {"Hf 4f7/2": {"r²SCAN": 22.56, "HSE06": 22.59, "PBEsol": 22.15}, "O 1s": {"r²SCAN": 536.44, "HSE06": 536.48, "PBEsol": 536.52}}, "standard_deviation_of_those_atoms'_levels_in_r²SCAN_eV": {"Hf": 0.04, "O": 0.17}, "electronic_permittivity_in_the_slab's_middle_in_r²SCAN": 4.3, "change_of_the_vacuum_level_from_the_clean_face's_in_r²SCAN_eV": -1.12}, "lines": [{"line": "Hf 4f7/2", "atom": "Hf1", "which_is": "Hf in HfCp(NMe2)3, bonded to 3 N and 5 C, and to O and F of the surface", "atoms_like_it_with_itself": 1, "bond_lengths_ang": {"N": [2.07, 2.39, 2.41], "C": [2.51, 2.56, 2.56, 2.64, 2.65], "surface O": [2.24], "surface F": [2.41]}, "height_over_the_clean_face's_outermost_heavy_atom_ang": 1.8, "binding_energy_eV": {"r²SCAN": 22.05, "HSE06": 22.06, "PBEsol": 21.71}, "shifts": [{"from": "the substrate's own line", "eV": {"r²SCAN": -0.51, "HSE06": -0.53, "PBEsol": -0.43}, "initial-state_part_in_r²SCAN_eV": -0.26, "final-state_part_in_r²SCAN_eV": -0.25}, {"from": "free HfCp(NMe2)3's Hf bonded to 3 N and 5 C", "eV": {"r²SCAN": 1.61, "HSE06": 1.68, "PBEsol": 1.54}, "initial-state_part_in_r²SCAN_eV": 2.63, "final-state_part_in_r²SCAN_eV": -1.02}], "in_r²SCAN": {"bader_charge_without_and_with_the_hole_e": [2.39, 2.33], "species'_gain_of_bader_electrons_with_the_hole": 0.23, "correction_for_the_hole's_images_already_included_eV": 3.54}}, {"line": "N 1s", "atom": "N2", "which_is": "N in HfCp(NMe2)3, bonded to 2 C and Hf, and to Hf of the surface", "atoms_like_it_with_itself": 2, "bond_lengths_ang": {"C": [1.47, 1.47], "Hf": [2.41], "surface Hf": [2.23]}, "height_over_the_clean_face's_outermost_heavy_atom_ang": 1.2, "binding_energy_eV": {"r²SCAN": 403.42, "HSE06": 403.55, "PBEsol": 403.58}, "shifts": [{"from": "free HfCp(NMe2)3's N bonded to 2 C and Hf (the mean of 3 such atoms, at 402.88 eV in r²SCAN, which lie from 402.71 to 402.98)", "eV": {"r²SCAN": 0.55, "HSE06": 0.67, "PBEsol": 0.5}, "initial-state_part_in_r²SCAN_eV": 1.61, "final-state_part_in_r²SCAN_eV": -1.06}], "in_r²SCAN": {"bader_charge_without_and_with_the_hole_e": [-1.29, -1.2], "species'_gain_of_bader_electrons_with_the_hole": 0.23, "range_of_the_like_atoms'_initial-state_shifts_from_this_one_eV": [0.0, 0.16], "correction_for_the_hole's_images_already_included_eV": 3.41}}, {"line": "C 1s", "atom": "C3", "which_is": "C in HfCp(NMe2)3, bonded to 3 H and N", "atoms_like_it_with_itself": 6, "bond_lengths_ang": {"H": [1.08, 1.1, 1.1], "N": [1.46]}, "height_over_the_clean_face's_outermost_heavy_atom_ang": 2.8, "binding_energy_eV": {"r²SCAN": 290.68, "HSE06": 290.73, "PBEsol": 290.67}, "shifts": [{"from": "free HfCp(NMe2)3's C bonded to 3 H and N", "eV": {"r²SCAN": -0.07, "HSE06": -0.03, "PBEsol": -0.06}, "initial-state_part_in_r²SCAN_eV": 0.92, "final-state_part_in_r²SCAN_eV": -0.99}], "in_r²SCAN": {"bader_charge_without_and_with_the_hole_e": [0.33, -0.77], "species'_gain_of_bader_electrons_with_the_hole": 0.14, "range_of_the_like_atoms'_initial-state_shifts_from_this_one_eV": [-0.06, 0.25], "correction_for_the_hole's_images_already_included_eV": 3.59}}, {"line": "N 1s", "atom": "N4", "which_is": "N in HfCp(NMe2)3, bonded to 2 C and Hf", "atoms_like_it_with_itself": 1, "bond_lengths_ang": {"C": [1.46, 1.46], "Hf": [2.07]}, "height_over_the_clean_face's_outermost_heavy_atom_ang": 3.2, "binding_energy_eV": {"r²SCAN": 403.38, "HSE06": 403.45, "PBEsol": 403.58}, "shifts": [{"from": "free HfCp(NMe2)3's N bonded to 2 C and Hf (the mean of 3 such atoms, at 402.88 eV in r²SCAN, which lie from 402.71 to 402.98)", "eV": {"r²SCAN": 0.5, "HSE06": 0.58, "PBEsol": 0.5}, "initial-state_part_in_r²SCAN_eV": 1.55, "final-state_part_in_r²SCAN_eV": -1.05}], "in_r²SCAN": {"bader_charge_without_and_with_the_hole_e": [-1.23, -1.17], "species'_gain_of_bader_electrons_with_the_hole": 0.17, "correction_for_the_hole's_images_already_included_eV": 3.63}}, {"line": "C 1s", "atom": "C5", "which_is": "C in HfCp(NMe2)3, bonded to H, 2 C and Hf", "atoms_like_it_with_itself": 5, "bond_lengths_ang": {"H": [1.07], "C": [1.4, 1.41], "Hf": [2.65]}, "height_over_the_clean_face's_outermost_heavy_atom_ang": 2.9, "binding_energy_eV": {"r²SCAN": 290.07, "HSE06": 290.19, "PBEsol": 290.11}, "shifts": [{"from": "free HfCp(NMe2)3's C bonded to H, 2 C and Hf", "eV": {"r²SCAN": 0.14, "HSE06": 0.16, "PBEsol": 0.12}, "initial-state_part_in_r²SCAN_eV": 1.04, "final-state_part_in_r²SCAN_eV": -0.9}], "in_r²SCAN": {"bader_charge_without_and_with_the_hole_e": [-0.19, -1.3], "species'_gain_of_bader_electrons_with_the_hole": 0.15, "range_of_the_like_atoms'_initial-state_shifts_from_this_one_eV": [-0.06, 0.09], "correction_for_the_hole's_images_already_included_eV": 3.59}}, {"line": "Hf 4f7/2", "atom": "Hf6", "which_is": "surface Hf bonded to 4 O and 2 F, and to N of the species", "atoms_like_it_with_itself": 2, "bond_lengths_ang": {"O": [1.94, 2.04, 2.24, 2.44], "F": [2.1, 2.16], "species N": [2.34]}, "height_over_the_clean_face's_outermost_heavy_atom_ang": -0.9, "binding_energy_eV": {"r²SCAN": 22.51, "HSE06": 22.56, "PBEsol": 22.11}, "shifts": [{"from": "the substrate's own line", "eV": {"r²SCAN": -0.05, "HSE06": -0.02, "PBEsol": -0.03}, "initial-state_part_in_r²SCAN_eV": -0.15, "final-state_part_in_r²SCAN_eV": 0.1}], "in_r²SCAN": {"bader_charge_without_and_with_the_hole_e": [2.65, 2.78], "range_of_the_like_atoms'_initial-state_shifts_from_this_one_eV": [0.0, 0.16], "correction_for_the_hole's_images_already_included_eV": 3.22}}, {"line": "O 1s", "atom": "O7", "which_is": "surface O bonded to 2 Hf, and to Hf of the species", "atoms_like_it_with_itself": 1, "bond_lengths_ang": {"Hf": [2.06, 2.07], "species Hf": [2.24]}, "height_over_the_clean_face's_outermost_heavy_atom_ang": -0.1, "binding_energy_eV": {"r²SCAN": 536.03, "HSE06": 536.07, "PBEsol": 536.13}, "shifts": [{"from": "the substrate's own line", "eV": {"r²SCAN": -0.41, "HSE06": -0.41, "PBEsol": -0.38}, "initial-state_part_in_r²SCAN_eV": -0.41, "final-state_part_in_r²SCAN_eV": 0.0}], "in_r²SCAN": {"bader_charge_without_and_with_the_hole_e": [-1.29, -0.78], "correction_for_the_hole's_images_already_included_eV": 3.29}}, {"line": "F 1s", "atom": "F8", "which_is": "surface F bonded to 2 Hf, and to Hf of the species", "atoms_like_it_with_itself": 1, "bond_lengths_ang": {"Hf": [2.14, 2.16], "species Hf": [2.41]}, "height_over_the_clean_face's_outermost_heavy_atom_ang": 0.0, "binding_energy_eV": {"r²SCAN": 691.4, "HSE06": 691.36, "PBEsol": 691.29}, "in_r²SCAN": {"bader_charge_without_and_with_the_hole_e": [-0.78, -0.05], "correction_for_the_hole's_images_already_included_eV": 3.3}}], "agreement_of_the_functionals": {"shifts_whose_sign_they_agree_on": 6, "shifts_whose_sign_they_disagree_on": 0, "other_shifts_within_0.1_eV_of_zero_in_one_or_more": 2, "their_mean_span": "0.07 eV, or 16% of the shifts' mean size"}, "clean_face's_top_atoms'_binding_energies_in_r²SCAN_eV": ["F bonded to 2 Hf, 0.0 Å deep: 690.91", "Hf bonded to 4 O and 2 F, 1.1 Å deep: 22.73", "O bonded to 2 Hf, 0.2 Å deep: 535.68", "Hf bonded to 5 O and 2 F, 1.4 Å deep: 22.87", "O bonded to 3 Hf, 1.7 Å deep: 536.38", "O bonded to 4 Hf, 2.5 Å deep: 536.84", "F bonded to 2 Hf, 0.6 Å deep: 691.46"], "structure": {"about": "In Å, with z along the outward normal. The atoms with lines are numbered, and the rest of the species and the slab's nearest atoms follow.", "cell_ang": [[10.179, 0.0, 0.0], [0.0, 10.368, 0.0], [0.0, 0.0, 26.0]], "atoms": ["Hf1 0.00 0.00 0.00", "N2 2.33 0.23 -0.56", "C3 0.40 2.89 1.03", "N4 0.24 1.49 1.42", "C5 -1.49 -1.88 1.11", "Hf6 -3.13 0.16 -2.66", "O7 0.33 1.12 -1.91", "F8 0.81 -1.42 -1.77", "C -0.55 -2.56 0.33", "C 0.73 -2.30 0.85", "C 0.58 -1.45 1.97", "C -0.80 -1.18 2.12", "H -2.55 -1.93 0.98", "H -0.76 -3.21 -0.50", "H 1.65 -2.71 0.47", "H 1.38 -1.08 2.59", "H -1.27 -0.57 2.88", "C -2.16 2.12 -0.42", "N -2.23 0.65 -0.56", "C -3.29 0.33 0.43", "H -3.06 2.59 -0.81", "H -2.06 2.40 0.63", "H -1.30 2.54 -0.93", "H -2.92 0.44 1.45", "H -4.12 1.03 0.30", "H -3.69 -0.67 0.29", "C 2.85 1.56 -0.19", "C 3.28 -0.74 0.02", "H 2.26 2.35 -0.64", "H 2.83 1.69 0.90", "H 3.89 1.66 -0.51", "H 4.30 -0.49 -0.28", "H 3.23 -0.73 1.11", "H 3.08 -1.75 -0.33", "C 0.37 1.51 2.87", "H -0.43 2.11 3.32", "H 0.34 0.53 3.32", "H 1.32 1.98 3.16", "H 0.39 3.04 -0.04", "H 1.35 3.29 1.40", "H -0.40 3.51 1.46", "O -4.61 1.24 -2.03", "F -4.20 -6.53 -1.87", "O -1.93 1.56 -3.54", "Hf 1.94 0.14 -2.75", "F 0.95 3.73 -1.90", "Hf -0.21 2.60 -3.26", "F -4.20 -1.40 -1.75", "Hf -0.13 -2.62 -3.26", "F -1.51 -1.25 -2.48", "O -3.69 -1.35 -4.22", "F -1.50 -6.21 -2.51", "O 0.72 -3.96 -2.05", "F 3.60 -1.13 -2.62", "O -4.26 1.19 -4.56", "O 1.38 -1.36 -4.21", "O 0.83 1.17 -4.49", "F -6.63 4.09 -2.42", "Hf -5.28 2.61 -3.24", "O 3.13 1.58 -3.50", "O -1.83 -3.70 -3.59", "Hf -5.18 -2.56 -3.23", "Hf -3.19 -5.07 -3.00", "Hf -2.67 2.24 -5.48"]}, "run_times": ["the ground state of a slab in VASP, in PBEsol and then r²SCAN and then HSE06, with its answer to a field (142 atoms): 2,491 s on 16 vCPUs (Intel Xeon).", "a core hole of a slab in VASP, in PBEsol and then r²SCAN and then HSE06, 8 runs (142 atoms): 1,416 to 2,876 s each on 16 vCPUs (AMD EPYC, Intel Xeon)."]}